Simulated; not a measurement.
{"formula": "Zr5B6", "space_group": "Cmmm", "property": "magnetic ground state among collinear orders", "method": {"name": "r²SCAN", "program": "dft", "known_error": "On metals with no moment on V to Ni or in an f shell in our tests, it told rightly whether a magnet has a net moment or is an antiferromagnet in 4 of 7, gave moments to 7 of 18 that have no magnetic order, and made weak magnets' moments several times too large. Its competing phases and elements may have used any of our builds. Put on one zero, their energies agreed within 0.13 meV per atom in nine of ten, but about one magnetic run in fifty ended in another state."}, "notes": ["The moments are spins alone, and a site's is that within a sphere whose radius is about 0.4 of its atom's shortest bond.", "A label such as Zr2 counts that element's sites, in the structure's order."], "caution": "Some of these results are doubtful; see the notes after them.", "structure": {"cell": {"a": 3.218, "b": 24.368, "c": 3.548}, "sites": [["Zr", "2a", 0, 0, 0], ["Zr", "4i", 0, 0.3886, 0], ["Zr", "4j", 0, 0.1953, 0.5], ["B", "4i", 0, 0.2696, 0], ["B", "4j", 0, 0.0765, 0.5], ["B", "4j", 0, 0.462, 0.5]], "relaxed_in": "r²SCAN", "starting_structure": "a calculated one from the Alexandria database"}, "values": {"magnetic_order": "antiferromagnetic", "kind_of_order_is_decided_in_this_method": true, "net_moment_μB_per_formula_unit": 0.0, "site_moments_μB": {"Zr2": [0.12, -0.12], "Zr3": [0.08, -0.08], "B2": [0.01, -0.01]}, "list_of_orders": [{"order": "spins opposed in all of the Zr3–Zr3 pairs at 3.11 Å and none of the Zr2–Zr2 pairs at 5.43 Å", "energy_meV_per_magnetic_atom": -1.4}, {"order": "the ground state's order (spins opposed in none of the Zr3–Zr3 pairs at 3.11 Å and all of the Zr2–Zr2 pairs at 5.43 Å)", "energy_meV_per_magnetic_atom": -0.7}, {"order": "parallel spins", "energy_meV_per_magnetic_atom": 0}]}, "ground_state": {"method": "r²SCAN", "program": "dft", "energy_above_hull_meV_per_atom": 49}, "notes_on_the_results": {"notes": ["By their coarse meshes of k-points, the list's energies can be several meV off.", "Spins are parallel out to 5.03 Å, and opposed in all of the Zr2–Zr2 pairs at 5.43 Å and in none of the Zr3–Zr3 pairs at 5.51 Å. Each spin is spread over several atoms or lies between them. The spin density's absolute value adds up to 1.13 μB per formula unit, and the moments within atomic spheres, without their signs, to 0.44. The state that counts as parallel spins has a net moment of 0.98 μB per formula unit. DFT often gives a metal weak moments that the real one lacks, so this one's may not be real.", "This is the lowest state found from 14 collinear starts. The list's distances and energies, per magnetic atom, are from rougher runs with fewer k-points, on the structure relaxed from parallel spins. With the full k-points, and relaxed only where that promised a gain, this state lies 1.3 meV per magnetic atom below parallel spins. Relaxing this order promised next to no gain, so its structure is the one to which the parallel start relaxed. The list leaves out the starts that lost their opposed spins, or that were compared only on other k-points, and some higher states. With the full k-points, the start that is lowest in the list ends 1.0 meV per magnetic atom above this order, before either is relaxed. On the structure relaxed from parallel spins, this order lies 1.3 meV per magnetic atom below them with the full k-points, and 0.8 below them with a finer mesh. The atoms that count as magnetic here are 4/5 of the Zr."]}}